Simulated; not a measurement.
{"material": "amorphous SiO₂/largely crystalline HfO₂ with an oxide layer of 75% Mg and 25% V", "family": "dipole layers between amorphous silica and largely crystalline hafnia", "design": {"dopant": "V", "codopant": "Mg", "share": 75}, "added_cations_1e14_per_cm2": {"Mg": 5.44, "V": 1.81}, "method": "Learned potentials made this structure. NEP89 quenched the two films, and PET-MAD relaxed them, and then, with every mass set to 25 u, melted the middle of the stack at 5000 K, held it at 3200 K for 4.5 ps, cooled it to 1400 K in 9 ps and then to 100 K, and relaxed it. r²SCAN at 500 eV (PAW, Γ point, dipole correction) then relaxed it for up to 12 steps, towards 0.12 eV/Å. Atoms tagged 0 stayed where the potentials put them, and those tagged 2 moved as one body. The undoped stacks' and crystalline oxides' values were calculated beforehand in the DFT code, with the same PAW files. A threshold shift is the vacuum step of a blank, which is the same stack with a layer of HfO₂, less this stack's.", "check_against_measurements": "This method missed its check: for six elements, differences between mean shifts were 0.32 V off, where 0.25 was allowed and predicting no change gives 0.44. That supports a large change's direction, and not its size. The other quantities are unchecked. No measured shift was compared for V.", "limits": "There is no silicon channel, gate metal or fixed charge, and the layer was put at the interface by hand. The potentials have no explicit long-range electrostatics. PET-MAD's energies favour large dipoles more than r²SCAN's do, so it probably exaggerates differences between layers. The slab's free faces can set its gap. The melt's height is fixed by an assumed volume for each oxide, which the added thickness mostly repeats.", "note": "This is one small glass. Its step scatters from glass to glass by 0.6 to 1.2 V, depending on the layer, so only the mean of many is a prediction. A state's shares are as the DFT code divides it among the atoms, and another division would give other shares.", "zero_of_the_shifts": "The blank only adds HfO₂ to HfO₂, which should shift nothing, yet its vacuum step lies 0.26 ± 0.05 V from that of the stack with no layer, for an unknown cause. So the zero of these shifts is unsure by about that much, and those from the blank were mostly more negative than the measured ones.", "threshold_shift_of_all_cells_V": {"mean": -0.298, "standard_error": 0.081, "cells": 127, "mean_from_the_stack_with_no_layer": -0.029}, "r2SCAN": {"vacuum_step_hafnia_less_silica_eV": -1.258, "slab_gap_eV": 1.691, "highest_filled_state_shares": {"O": 0.95, "Si": 0.0, "Hf": 0.04, "Mg": 0.0, "V": 0.0}, "lowest_empty_state_shares": {"O": 0.26, "Si": 0.0, "Hf": 0.03, "Mg": 0.0, "V": 0.7}, "threshold_shift_V": -0.648, "largest_force_left_eV_per_angstrom": 0.4, "dopants": {"Mg": {"effective_coordination_number": 4.08, "oxygen_bond_angstrom": 2.022, "share_of_its_oxygens_on_Si": 0.63, "share_of_its_oxygens_on_Hf": 0.42}, "V": {"effective_coordination_number": 4.25, "oxygen_bond_angstrom": 1.738, "share_of_its_oxygens_on_Si": 0.11, "share_of_its_oxygens_on_Hf": 0.78}}, "Si_O_Si_bridges": 40, "oxygens_on_one_Si": 16, "O_O_bonds": 0}, "structure_from_the_learned_potentials": {"cell_angstrom": [10.5, 10.5, 29.0], "elements": "O O O O O Si O Si O O O O Si O Si O Si O Si O O O O Si O Si Si Si O Si O O O Si O Si Si O Si Si O O Si O O Si O Si O O O O O O O Si Si O O O O Si O O O O O O Si O O Si O Hf O O O O Hf Hf O O Hf O O Hf O O Hf O Hf O O O O O Hf O Hf O O O O O O O Hf O O O Hf Hf Hf O O Hf O Hf Hf O O O Hf Hf Hf O O O O O O Hf Hf Hf O O Hf O O O O O O Hf Mg Mg O O O Mg O O O Mg V O O O Mg O O Mg V", "tags": "0001011101010110011000000001011011100000001011011100110001011111101111011222212112112211212122221211222212212112211212122211112221121112111112121111111111111111111", "positions_angstrom": [[1.98, 3.914, 8.13], [7.871, 2.614, 8.248], [5.545, 5.747, 6.752], [3.608, 7.952, 10.468], [4.013, 0.08, 6.172], [8.716, 1.426, 12.171], [3.53, 5.29, 10.215], [0.672, 6.304, 11.447], [9.98, 6.447, 5.37], [0.408, 7.922, 11.546], [4.756, 4.007, 8.52], [8.073, 4.814, 16.499], [0.583, 4.335, 8.86], [6.059, 8.813, 10.635], [3.599, 6.481, 11.285], [0.914, 9.46, 9.11], [7.845, 2.907, 6.633], [1.986, 9.64, 13.094], [2.813, 1.091, 9.992], [8.814, 4.104, 6.112], [8.344, 1.584, 5.798], [6.611, 7.559, 8.429], [1.002, 4.284, 5.717], [5.262, 9.753, 6.788], [1.362, 9.98, 6.596], [8.335, 0.04, 6.32], [10.143, 5.045, 6.211], [10.333, 0.053, 16.064], [5.351, 8.254, 6.165], [6.24, 5.377, 11.66], [9.46, 0.025, 12.461], [2.798, 0.661, 8.424], [7.411, 1.33, 13.149], [7.177, 7.82, 9.927], [5.856, 4.334, 14.817], [9.176, 7.733, 6.009], [5.084, 4.227, 6.95], [10.095, 8.07, 7.306], [2.203, 3.553, 6.542], [0.196, 9.522, 7.661], [6.27, 3.27, 6.382], [4.989, 9.603, 8.375], [6.609, 5.272, 15.919], [9.394, 0.018, 7.575], [8.542, 1.461, 10.528], [4.313, 3.894, 10.028], [2.123, 1.965, 6.237], [7.004, 8.256, 16.312], [9.988, 9.352, 15.052], [5.6, 3.995, 11.042], [6.756, 10.362, 6.659], [8.835, 9.25, 5.391], [4.933, 6.231, 12.21], [7.007, 6.362, 10.663], [10.26, 2.956, 9.033], [2.582, 0.539, 6.824], [6.294, 7.138, 6.882], [3.882, 10.427, 10.606], [7.734, 7.048, 6.201], [7.419, 4.799, 12.678], [8.504, 4.099, 10.444], [8.88, 4.37, 12.012], [8.584, 8.452, 9.998], [2.207, 6.327, 12.1], [1.532, 0.801, 10.868], [10.331, 5.324, 7.813], [3.497, 2.542, 10.297], [0.786, 5.326, 10.137], [8.757, 2.755, 9.565], [5.856, 8.617, 17.446], [3.7, 4.014, 6.134], [4.685, 9.197, 9.922], [5.334, 5.152, 17.004], [1.843, 7.25, 22.102], [5.341, 0.568, 23.63], [0.093, 0.881, 21.803], [5.34, 3.375, 23.567], [0.266, 5.473, 17.025], [8.844, 2.0, 22.097], [9.026, 6.254, 17.989], [3.347, 2.603, 17.56], [1.841, 0.568, 23.625], [3.588, 3.241, 19.498], [6.84, 0.994, 17.622], [5.345, 8.628, 23.576], [5.344, 7.252, 22.106], [5.436, 1.942, 15.66], [1.766, 9.934, 19.483], [3.594, 9.916, 23.201], [1.434, 0.569, 15.876], [0.095, 9.918, 23.199], [9.413, 4.863, 19.262], [3.593, 0.882, 21.809], [8.844, 5.815, 23.627], [5.338, 5.814, 23.629], [7.097, 8.66, 21.624], [1.834, 0.922, 18.034], [0.093, 6.134, 21.807], [5.342, 0.122, 16.562], [5.219, 7.514, 19.953], [1.842, 5.814, 23.623], [3.593, 6.135, 21.807], [1.839, 3.375, 23.562], [7.092, 6.136, 21.814], [6.927, 9.57, 15.38], [3.586, 3.404, 21.612], [0.09, 4.664, 23.192], [4.621, 5.008, 19.463], [0.093, 8.655, 21.621], [8.857, 2.118, 19.952], [0.003, 3.307, 19.5], [3.589, 4.664, 23.193], [5.342, 2.0, 22.1], [0.23, 4.0, 14.819], [0.37, 2.467, 17.73], [7.094, 9.918, 23.205], [3.672, 10.387, 17.868], [1.842, 2.0, 22.094], [7.054, 8.473, 19.366], [1.846, 8.626, 23.571], [8.842, 3.376, 23.566], [0.088, 3.406, 21.609], [4.048, 3.448, 15.792], [1.832, 6.313, 18.38], [10.317, 9.065, 19.461], [6.909, 6.374, 18.584], [7.091, 3.409, 21.614], [7.093, 0.885, 21.816], [8.845, 8.627, 23.579], [1.873, 4.573, 19.287], [2.06, 7.446, 19.995], [7.091, 4.665, 23.198], [7.054, 1.114, 19.485], [3.693, 8.976, 19.463], [0.802, 6.734, 14.557], [8.848, 0.569, 23.627], [2.664, 0.533, 14.263], [1.917, 2.059, 19.877], [5.288, 2.194, 19.934], [8.28, 8.12, 17.305], [0.21, 7.543, 18.21], [3.602, 8.658, 21.62], [8.439, 9.983, 19.539], [8.844, 7.254, 22.107], [8.371, 10.401, 14.292], [0.517, 8.467, 13.603], [0.026, 10.27, 17.683], [3.171, 2.506, 14.332], [9.349, 2.91, 12.565], [6.426, 2.617, 14.112], [3.658, 7.202, 18.023], [8.861, 7.496, 19.91], [2.678, 5.044, 15.941], [9.678, 3.068, 16.221], [1.021, 5.328, 15.418], [4.131, 10.141, 15.038], [5.662, 9.984, 19.723], [6.735, 6.856, 15.52], [2.002, 9.316, 11.109], [9.288, 1.221, 15.64], [9.978, 5.528, 12.267], [9.912, 9.621, 10.566], [5.17, 6.219, 18.499]]}, "structure_after_r2SCAN": {"cell_angstrom": [10.5, 10.5, 29.0], "elements": "O O O O O Si O Si O O O O Si O Si O Si O Si O O O O Si O Si Si Si O Si O O O Si O Si Si O Si Si O O Si O O Si O Si O O O O O O O Si Si O O O O Si O O O O O O Si O O Si O Hf O O O O Hf Hf O O Hf O O Hf O O Hf O Hf O O O O O Hf O Hf O O O O O O O Hf O O O Hf Hf Hf O O Hf O Hf Hf O O O Hf Hf Hf O O O O O O Hf Hf Hf O O Hf O O O O O O Hf Mg Mg O O O Mg O O O Mg V O O O Mg O O Mg V", "tags": "0001011101010110011000000001011011100000001011011100110001011111101111011222212112112211212122221211222212212112211212122211112221121112111112121111111111111111111", "positions_angstrom": [[1.98, 3.914, 8.13], [7.871, 2.614, 8.248], [5.545, 5.747, 6.752], [3.676, 8.022, 10.46], [4.013, 0.08, 6.172], [8.554, 1.372, 12.082], [3.614, 5.382, 10.183], [0.687, 6.194, 11.421], [9.98, 6.447, 5.37], [0.35, 7.777, 11.45], [4.756, 4.007, 8.52], [8.08, 4.441, 15.951], [0.583, 4.335, 8.86], [6.168, 8.797, 10.645], [3.64, 6.541, 11.29], [0.914, 9.46, 9.11], [7.845, 2.907, 6.633], [2.118, 9.211, 12.837], [2.994, 1.087, 10.013], [8.814, 4.104, 6.112], [8.344, 1.584, 5.798], [6.611, 7.559, 8.429], [1.002, 4.284, 5.717], [5.262, 9.753, 6.788], [1.362, 9.98, 6.596], [8.335, 0.04, 6.32], [10.143, 5.045, 6.211], [10.403, -0.271, 15.56], [5.351, 8.254, 6.165], [6.208, 5.38, 11.705], [9.434, 0.032, 12.268], [2.798, 0.661, 8.424], [7.216, 1.076, 12.926], [7.184, 7.718, 9.913], [5.848, 3.869, 14.28], [9.176, 7.733, 6.009], [5.084, 4.227, 6.95], [10.095, 8.07, 7.306], [2.203, 3.553, 6.542], [0.196, 9.522, 7.661], [6.27, 3.27, 6.382], [4.989, 9.603, 8.375], [6.647, 4.857, 15.291], [9.394, 0.018, 7.575], [8.431, 1.495, 10.456], [4.336, 3.948, 10.033], [2.123, 1.965, 6.237], [6.986, 7.805, 15.805], [9.979, 9.004, 14.614], [5.575, 3.977, 11.113], [6.756, 10.362, 6.659], [8.835, 9.25, 5.391], [4.927, 6.269, 12.26], [6.864, 6.267, 10.556], [10.26, 2.956, 9.033], [2.582, 0.539, 6.824], [6.294, 7.138, 6.882], [4.199, 10.575, 10.574], [7.734, 7.048, 6.201], [7.482, 4.991, 12.656], [8.507, 4.128, 10.432], [8.834, 4.341, 12.016], [8.639, 8.225, 9.963], [2.227, 6.321, 12.06], [1.886, 0.713, 11.129], [10.331, 5.324, 7.813], [3.48, 2.614, 10.278], [0.86, 5.267, 10.124], [8.746, 2.786, 9.551], [5.824, 8.091, 16.943], [3.7, 4.014, 6.134], [4.813, 9.229, 9.936], [5.371, 4.83, 16.408], [1.858, 6.772, 21.587], [5.356, 0.089, 23.114], [0.108, 0.402, 21.288], [5.354, 2.896, 23.052], [0.15, 4.811, 16.57], [8.859, 1.522, 21.582], [8.981, 5.762, 17.501], [3.238, 2.205, 17.118], [1.856, 0.089, 23.11], [3.58, 2.799, 19.026], [6.899, 0.348, 17.121], [5.359, 8.149, 23.061], [5.359, 6.773, 21.591], [5.389, 1.691, 15.614], [1.807, 9.476, 18.97], [3.609, 9.438, 22.686], [1.48, 0.292, 15.272], [0.109, 9.44, 22.684], [9.294, 4.361, 18.784], [3.607, 0.403, 21.294], [8.858, 5.337, 23.112], [5.353, 5.335, 23.114], [7.112, 8.181, 21.109], [1.87, 0.52, 17.534], [0.107, 5.655, 21.292], [5.322, -0.274, 16.033], [5.22, 7.046, 19.442], [1.856, 5.336, 23.108], [3.607, 5.656, 21.292], [1.854, 2.896, 23.047], [7.107, 5.657, 21.299], [6.87, 9.134, 14.896], [3.601, 2.926, 21.097], [0.105, 4.185, 22.677], [4.426, 4.632, 18.74], [0.107, 8.176, 21.106], [8.858, 1.633, 19.448], [-0.027, 2.867, 18.994], [3.604, 4.186, 22.678], [5.356, 1.522, 21.585], [0.633, 3.478, 14.365], [0.368, 2.01, 17.246], [7.109, 9.439, 22.69], [3.687, 9.943, 17.296], [1.856, 1.521, 21.578], [7.088, 8.024, 18.854], [1.861, 8.147, 23.056], [8.856, 2.898, 23.051], [0.102, 2.927, 21.094], [4.115, 3.188, 15.498], [1.865, 5.802, 17.91], [10.376, 8.563, 18.915], [6.889, 5.922, 18.106], [7.106, 2.93, 21.099], [7.108, 0.407, 21.301], [8.859, 8.148, 23.064], [1.781, 4.107, 18.882], [2.06, 6.99, 19.491], [7.106, 4.187, 22.683], [7.076, 0.648, 18.966], [3.706, 8.549, 18.948], [0.912, 6.345, 14.415], [8.862, 0.09, 23.112], [2.625, 0.421, 13.554], [1.931, 1.58, 19.389], [5.299, 1.746, 19.399], [8.266, 7.649, 16.794], [0.236, 6.999, 17.665], [3.616, 8.18, 21.104], [8.498, 9.499, 19.032], [8.859, 6.775, 21.592], [8.319, 10.093, 13.962], [0.738, 8.07, 13.499], [0.14, 9.819, 17.141], [3.557, 2.338, 13.8], [9.117, 2.85, 12.594], [5.636, 1.955, 13.59], [3.632, 6.887, 17.514], [8.888, 7.02, 19.386], [2.669, 4.764, 15.944], [9.756, 2.714, 15.694], [1.114, 4.861, 15.129], [4.299, 10.284, 14.258], [5.675, 9.514, 19.224], [6.737, 6.456, 14.93], [1.954, 9.141, 10.872], [9.324, 0.878, 15.208], [10.056, 5.367, 12.267], [9.835, 9.444, 10.608], [5.139, 5.894, 17.918]]}, "run_times": ["melt and quench of 2 cells with the learned potential PET-MAD, 64 runs (163 atoms): 3,228 to 6,364 s each on 4 vCPUs (AMD EPYC, Intel Xeon).", "r²SCAN relaxation, 128 runs (163 atoms): 107 to 753 s each on 16 vCPUs (AMD EPYC, Intel Xeon).", "HSE06 single point, 4 runs (163 atoms): 547 to 902 s each on 16 vCPUs (AMD EPYC, Intel Xeon)."]}